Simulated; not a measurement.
{"formula": "SrCu4Ag8", "space_group": "I4/mmm", "property": "electric field gradients and quadrupole couplings", "method": {"name": "r²SCAN", "program": "dft", "known_error": "In our tests on 74 crystals, 83 quadrupole couplings of various elements lay typically 10% from the measured ones, and within 25% four times in five, though small ones can be far off."}, "notes": ["The gradients are for atoms at rest. Vzz is the tensor's principal value of largest size. A coupling is the size of eQVzz/h, for the isotope's tabulated quadrupole moment Q (Stone, IAEA, INDC(NDS)-0833, 2021). A site's number counts its element's sites in the structure's order."], "caution": "Some of these results are doubtful; see the notes after them.", "structure": {"cell": {"a": 9.251, "c": 5.167}, "sites": [["Sr", "2a", 0, 0, 0], ["Cu", "8f", 0.25, 0.25, 0.25], ["Ag", "8i", 0.3495, 0, 0], ["Ag", "8j", 0.2769, 0.5, 0]], "relaxed_in": "r²SCAN", "starting_structure": "a calculated one from the Alexandria database"}, "values": {"sites": {"Sr": {"Vzz_1e21_V_per_m2": null}, "Cu": {"Vzz_1e21_V_per_m2": 3.12, "asymmetry": 0.79, "Vzz_axis": "at 60° to its shortest bond (to Cu)", "isotope": "63Cu", "quadrupole_coupling_size_MHz": 16.6, "highest_NQR_line_MHz": 9.11}, "Ag1": {"Vzz_1e21_V_per_m2": 5.74, "asymmetry": 0.45}, "Ag2": {"Vzz_1e21_V_per_m2": -7.86, "asymmetry": 0.09}}}, "ground_state": {"method": "r²SCAN", "program": "dft", "energy_above_hull_meV_per_atom": 51, "magnetic_order": "none"}, "notes_on_the_results": {"notes": ["In 10²¹ V/m², Vzz comes out as −0.29 (asymmetry 0.00) at Sr. That isn't given as a value, since it changes much with the k-points.", "By Löwdin's projections, Cu's d orbitals hold 9.82 electrons, and dxy + dx²−y² − (dxz + dyz)/2 − dz² is −0.01, with z along the axis of Vzz. These counts move charge from anions to cations, so they compare only between sites with like neighbours, and to about 0.03 electron. A positive imbalance makes Vzz more positive, but uneven p orbitals, which aren't counted, often outweigh it.", "At Ag1 and Ag2, a coarser mesh of k-points may change the gradient by up to a quarter, or by 0.04 × 10²¹ V/m² where it is small."]}, "run_times": {"this_property": ["r²SCAN single point with electric field gradients (13 atoms, 864 k-points): 27 s on 16 vCPUs (Intel Xeon).", "r²SCAN single point with electric field gradients (13 atoms, 384 k-points): 52 s on 4 vCPUs (Intel Xeon).", "r²SCAN single point (13 atoms, 384 k-points): 93 s on 4 vCPUs (Intel Xeon).", "Together these used 17 vCPU-minutes."]}}